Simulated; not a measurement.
{"property": "capture of carriers at a defect's level", "host": "β-Ga₂O₃", "formula": "Ga2O3", "space_group": "C2/m", "defect": "Sn on a site of Ga next to Ti on a site of Ga", "symbol": "Sn_Ga–Ti_Ga", "level": "(+2/+1)", "lies_on": "site 2 of Ga's 2 kinds (6 O at a mean 2.00 Å in the crystal) and site 2 of Ga's 2 kinds (6 O at a mean 2.00 Å in the crystal)", "series": ["Capture at the levels of Sn_Ga–Ti_Ga in β-Ga₂O₃", "Capture at the (+2/+1) level of Sn_Ga in β-Ga₂O₃, alone and with a neighbouring defect", "Capture at the (+2/+1) level of Ti_Ga in β-Ga₂O₃, alone and with a neighbouring defect"], "method": "Every value is calculated by DFT, and not measured, in our plane-wave PAW DFT code. Each is under its method's name: the screened hybrid HSE06; DD-r²SCAN, which is r²SCAN with a share of 1/ε∞ = 0.265 of unscreened exact exchange; the middle-range hybrid HISS; or plain r²SCAN, whose gap is too narrow. The cell has 170 sites, on r²SCAN's lattice, with one mean-value k-point and smooth cutoffs centred on 510 eV (HSE06 and HISS) and 540 eV (DD-r²SCAN and r²SCAN). Each charge's start came from a search of many sites, shapes and spins in r²SCAN and HSE06, on an earlier build. HSE06 relaxed those starts. To find two states that a downhill path joins, one charge's structure is then given the other charge and relaxed. Each method relaxed both states at those spins, and followed each along the line through the minima, with closed shells kept unpolarised. Lower electronic states were searched for at both minima's structures, and not at the other points. The points take a looser SCF tolerance than the default, which moved a test's energy by under 0.2 meV. Where the carrier leaves its orbital on the defect, the difference of the two curves is extended as a straight line. Levels have Kumagai and Oba's correction (Phys. Rev. B 89, 195205), and count from that method's own band edges. The ions beyond the cell are added, as a second vibration that a point charge displaces, to the relaxation energies, Huang–Rhys factors, light, barriers and cross-sections. Cross-sections follow Alkauskas, Yan and Van de Walle (Phys. Rev. B 90, 075202), on each method's anharmonic curves. All take HSE06's electron–phonon coupling with the bands within 26 meV of the edge, uncorrected for the cell's charge, and a point charge's Sommerfeld factor at HSE06's harmonic mean mass. That analysis is by our own code. There is no spin–orbit coupling, dispersion term, vibrational entropy or narrowing of the gap by vibrations.", "lab_check": {"result": "This kind missed most of the marks that were set before it was compared with measurements. Only its levels passed. The figures are HSE06's, mostly for Si, Ge and GaN, and no gate oxide or silicon nitride was checked.", "levels": "Passed in HSE06 and DD-r²SCAN, and missed in the other two. 55 of 57 were found, and missed by 0.13 eV on average (10% of the gap), and by up to 0.67. DD-r²SCAN's missed by 0.13, HISS's by 0.18 and r²SCAN's by 0.28. Differences within a host missed by 0.14 eV, which is 90% of their mean size, though those over 0.2 eV had the right sign in 93% of pairs. The only three in oxides (Ga₂O₃ and ZnO) were all about 0.4 eV too shallow (34 to 71% of their depth). HSE06's gaps of GaN and AlN are 8% too narrow, and the other hybrids' 5 to 16% too wide. Oxides' gaps may be further off.", "relaxation_energies": "Missed. 20 were too large by 0.17 eV on average (53% of the measured mean), as an offset and not a factor, and the other hybrids' were larger still. In GaN about 0.07 eV of that comes from how the measured ones are defined. Changes within a host were good to 28%, and those over 0.1 eV had the right sign in 96% of pairs. Ten phonon energies were 37% too low, largely as they leave out the ions beyond the cell.", "light": "Missed. All 16 energies were too low, by 0.45 eV on average (17%; DD-r²SCAN's missed by 12% and HISS's by 11%) and by up to 1.3 in ZnO, though changes over 0.2 eV within a host all had the right sign. Ten widths in GaN were within 11% on average, but their order was unreliable.", "cross_sections": "Missed badly. 30 of 44 got a value. The 16 that release under three times their relaxation energy were off by a median factor of 10, and by up to 10⁵. The other 14 were off by a median factor of about 6,000, and by up to 10¹⁰ or more, nearly all too low, as were all 7 at attractive centres.", "barriers": "Missed. The cross-sections' own had a value for only 11, which missed by 0.02 eV on average, or as much as their size. Of the 16 classical barriers on the curves, 8 were under 0.1 eV, and the rest were 0.12 to 2.3 eV. So a high barrier or a small cross-section here doesn't show that the real capture is slow."}, "known_error": "A random sample, of 69 levels of 25 defects, was repeated in HSE06 in a cell about twice as large, at one k-point. In gaps over 2 eV the levels moved by 0.3% of the gap on average, the relaxation energies by 1.5% of their mean and the barriers by 5% of theirs. In narrower gaps those were 1.3%, 7% and 27%, the last mostly in a few cases. Cross-sections typically moved under twofold, but at worst by over 10⁵ (in Ge). By the later, fuller set of those repeats, about one in nine distances between the minima, and one in seven Huang–Rhys factors, moved by 10% or more. Searching 26 crossings in all coordinates changed their barriers by about 20% of their mean, and lowered 5 by over 0.1 eV. In a small cell, VASP's HSE06 repeated 172 sums of the two relaxation energies to 0.3% of their mean in the wider gaps, and to 0.5% in the narrower. In one more it ended in another electronic state, and was 55% higher. A barrier that rests on an extended curve is rough. Searching 61 defects again, with three times the random moves, found a lower state at 7 of their 183 stable charges (4%).", "definitions": "Q is the mass-weighted distance along the straight line from the higher charge's minimum (x = 0) to the lower's (x = 1). A charge's relaxation energy is its energy at the other's structure above its own minimum. Its phonon energy is from the cell's curvature along Q about that minimum, and its Huang–Rhys factor counts the phonons in its relaxation. A barrier on the curves is the least classical energy at which the two states meet, with the carrier at its band's edge. Tunnelling or a crossing off the line can make a real activation energy far lower, and a repulsive centre's field adds to it. Marcus's is (released − λ)²/4λ, for the mean relaxation energy λ, where the two are within twofold. A capture is inverted if it releases more than the final charge's relaxation energy. Light's energies are vertical ones, between the level and that band's edge. They're given where they lie in the gap and both charges keep the carrier on the defect, and don't show that it glows. A width is at half height, for a Gaussian. It takes one vibration along the line for all those in the cell, and so is narrower than they would give wherever soft and stiff ones both take part. A cross-section is for direct capture by many phonons alone, into one final structure, and is the coefficient over √(3kT/m), with the density-of-states mass. It leaves out capture through excited or hydrogen-like states, other vibrations, Auger capture and light, so a real one can be far larger. The carrier is taken to be in its band, though many oxides trap holes by themselves. A host's atom between the sites, with an empty site beside it, has sometimes just swung aside by about 1 Å, with its bonds whole. A small v is a vacancy.", "notes_with_values_in_HSE06_unless_they_name_another_method": ["In this host HSE06 traps a hole with no defect, about 0.24 eV from its band's edge. So a defect binds one only by as much as its level is deeper than that.", "Some of these results are doubtful; see the notes after them."], "band_gap_eV": {"HSE06": 4.21, "DD-r²SCAN": 5.54, "HISS": 5.39, "r²SCAN": 3.02}, "level_above_valence_band_eV": {"HSE06": 3.15, "DD-r²SCAN": 3.62, "HISS": 3.37, "r²SCAN": 2.62}, "distance_between_the_minima_u½Å": {"HSE06": 1.63, "DD-r²SCAN": 1.64, "HISS": 1.65, "r²SCAN": 1.58}, "longest_move_of_an_atom_Å": {"HSE06": 0.12, "DD-r²SCAN": 0.12, "HISS": 0.13, "r²SCAN": 0.11}, "part_of_each_relaxation_energy_from_ions_beyond_the_cell_eV": 0.3, "states": [{"charge": 2, "net_spin_μB": 0, "structure_in_HSE06": "One Sn lies on a 6-fold site of Ga, with 6 O at 2.01 to 2.11 Å. One Ti lies on a 6-fold site of Ga, with 6 O at 1.84 to 2.16 Å. Those two atoms are 3.23 Å apart.", "relaxation_energy_eV": {"HSE06": 1.09, "DD-r²SCAN": 1.16, "HISS": 1.19, "r²SCAN": 0.97}, "phonon_energy_meV": {"HSE06": 52, "DD-r²SCAN": 54, "HISS": 55, "r²SCAN": 50}, "Huang_Rhys_factor": {"HSE06": 19.0, "DD-r²SCAN": 20.0, "HISS": 20.0, "r²SCAN": 17.0}}, {"charge": 1, "net_spin_μB": 1, "structure_in_HSE06": "One Sn lies on a 6-fold site of Ga, with 6 O at 2.01 to 2.10 Å. One Ti lies on a 6-fold site of Ga, with 6 O at 1.93 to 2.17 Å. Those two atoms are 3.19 Å apart.", "relaxation_is_a_rough_one_from_an_extended_curve_in": "r²SCAN", "relaxation_energy_eV": {"HSE06": 1.11, "DD-r²SCAN": 1.2, "HISS": 1.24, "r²SCAN": 0.8}, "phonon_energy_meV": {"HSE06": 50, "DD-r²SCAN": 51, "HISS": 52, "r²SCAN": 45}, "Huang_Rhys_factor": {"HSE06": 20.0, "DD-r²SCAN": 21.0, "HISS": 22.0, "r²SCAN": 15.0}}], "electron_capture": {"reaction": "Sn_Ga–Ti_Ga(+2) + e⁻ → Sn_Ga–Ti_Ga(+1)", "centre": "attractive", "energy_released_eV": {"HSE06": 1.06, "DD-r²SCAN": 1.92, "HISS": 2.02, "r²SCAN": 0.41}, "barrier_rests_on_an_extended_curve_in": "r²SCAN", "barrier_on_the_curves_eV": {"HSE06": 0.0, "r²SCAN": 0.05}, "Marcus's_barrier_eV": {"HSE06": 0.0, "DD-r²SCAN": 0.12, "HISS": 0.13, "r²SCAN": 0.07}, "emitted_light_eV": {"DD-r²SCAN": 0.72, "HISS": 0.78}, "absorbed_light_that_frees_the_carrier_eV": {"HSE06": 2.15, "DD-r²SCAN": 3.08, "HISS": 3.22, "r²SCAN": 1.38}, "doubts_on_the_cross_section": "An attractive centre often captures much faster through its hydrogen-like states.", "direct_multiphonon_cross_section_at_300_K_cm²": {"HSE06": 7.3e-15, "DD-r²SCAN": 7.4e-16, "HISS": 5.5e-16, "r²SCAN": 1.3e-15}, "its_range_among_the_hybrids_in_decades": 1.1, "in_HSE06": {"coupling_eV_per_u½Å": 0.013, "coupling_taken_at": "Sn_Ga–Ti_Ga(+1)", "Sommerfeld_factor_at_300_K": 15.0, "coefficient_at_300_K_cm³_per_s": 1.6e-07, "cross_section_cm²": {"150 K": 1.6e-14, "450 K": 4.3e-15}, "its_activation_energy_near_300_K_eV": -0.03}}, "hole_capture": {"reaction": "Sn_Ga–Ti_Ga(+1) + h⁺ → Sn_Ga–Ti_Ga(+2)", "centre": "repulsive", "energy_released_eV": {"HSE06": 3.15, "DD-r²SCAN": 3.62, "HISS": 3.37, "r²SCAN": 2.62}, "Marcus's_barrier_eV": {"HSE06": 0.96, "DD-r²SCAN": 1.26, "HISS": 0.95, "r²SCAN": 0.84}, "emitted_light_eV": {"HSE06": 2.06, "DD-r²SCAN": 2.46, "HISS": 2.17, "r²SCAN": 1.64}, "its_width_at_0_K_eV": {"HSE06": 0.58, "DD-r²SCAN": 0.6, "HISS": 0.61, "r²SCAN": 0.55}, "absorbed_light_that_frees_the_carrier_eV": {"DD-r²SCAN": 4.82, "HISS": 4.61}, "doubts_on_the_cross_section": "A point charge overstates the repulsion of so heavy or weakly screened a carrier.", "direct_multiphonon_cross_section_at_300_K_cm²": {"HSE06": "under 1e-24", "DD-r²SCAN": "under 1e-24", "HISS": "under 1e-24", "r²SCAN": "under 1e-24"}, "in_HSE06": {"coupling_eV_per_u½Å": 0.0038, "coupling_taken_at": "Sn_Ga–Ti_Ga(+2)", "Sommerfeld_factor_at_300_K": 1.4e-05}}, "agreement_between_methods": {"the_level_lies": {"in the gap's upper half": "HSE06, DD-r²SCAN, HISS and r²SCAN"}, "the_lower_barrier_on_the_curves_is": {"the electron's": "HSE06, DD-r²SCAN, HISS and r²SCAN"}, "the_electron's_capture_is": {"not inverted": "HSE06 and r²SCAN", "inverted": "DD-r²SCAN and HISS"}, "the_hole's_capture_is": {"inverted": "HSE06, DD-r²SCAN, HISS and r²SCAN"}, "range_of_λ_among_the_hybrids_as_percent_of_its_mean": 10}, "atoms_in_HSE06": {"orbital_that_takes_the_carrier": "By Löwdin's projections at x = 0.5 and one k-point, which can make like atoms differ, it has 86% on Ti1 (mostly d), and 0% on the half of the atoms that is furthest from the defect.", "bonds_and_near_distances_that_change_most_Å_from_+2_to_+1": ["O1–Ti1 1.836 → 1.985", "O2–Ti1 1.871 → 2.008", "Ga1–O1 2.053 → 1.936", "Ga2–O2 2.024 → 1.926", "O11–Ga3 2.150 → 2.088", "Ga1–O9 2.120 → 2.066"], "columns": "atom | place at x = 0, in Å from the defect's middle | move to x = 1, in Å | moments at x = 0 and 1, in μB | Bader charges likewise", "nearest_atoms": ["Sn1 | -0.90 -0.78 -1.09 | 0.00 -0.01 0.00 | 0.00 0.00 | 2.62 2.61", "Ti1 | 0.90 0.78 1.09 | 0.01 -0.01 -0.07 | 0.00 0.87 | 2.44 2.09", "O1 | 0.55 2.22 2.17 | -0.04 0.11 0.00 | 0.00 0.02 | -1.26 -1.33", "O2 | 0.56 -0.73 2.14 | -0.05 -0.11 0.02 | 0.00 0.02 | -1.27 -1.34", "O3 | 2.77 0.74 1.32 | 0.05 -0.01 0.01 | 0.00 0.00 | -1.29 -1.33", "O4 | -2.88 -0.77 -1.45 | 0.00 -0.01 -0.01 | 0.00 0.00 | -1.33 -1.34", "O5 | -0.54 -2.36 -2.29 | -0.01 -0.01 -0.01 | 0.00 0.00 | -1.33 -1.33", "O6 | -0.55 0.81 -2.28 | 0.01 0.00 0.00 | 0.00 0.00 | -1.32 -1.33", "O7 | -1.04 0.75 0.36 | -0.03 0.01 -0.04 | 0.00 0.00 | -1.34 -1.36", "O8 | 1.06 -0.75 -0.42 | -0.01 -0.09 -0.02 | 0.00 0.01 | -1.35 -1.36", "O9 | 1.01 2.22 -0.41 | -0.01 0.10 -0.03 | 0.00 0.01 | -1.34 -1.36", "O10 | -1.03 -2.29 0.35 | -0.03 -0.03 -0.02 | 0.00 0.00 | -1.34 -1.34", "Ga1 | 0.86 3.85 0.95 | -0.01 -0.02 0.04 | 0.00 0.01 | 2.05 2.05", "Ga2 | 0.90 -2.37 0.99 | 0.00 0.01 0.04 | 0.00 0.01 | 2.05 2.05", "O11 | -1.02 3.76 0.33 | -0.03 0.04 -0.02 | 0.00 0.00 | -1.34 -1.35"]}, "curves_in_HSE06": {"columns": "x | Q in u½Å | the cell's energy in eV above its own minimum, of Sn_Ga–Ti_Ga(+2) | of Sn_Ga–Ti_Ga(+1). Brackets mark a point that the curve leaves out, as one charge's electrons are changing their state there or before it, and a dash one that wasn't obtained.", "points": ["-1.58 | -2.57 | 2.626 | –", "-1.19 | -1.94 | 1.421 | –", "-0.81 | -1.31 | 0.618 | –", "-0.41 | -0.67 | 0.153 | (1.270)", "0.00 | 0.00 | 0.000 | 0.813", "0.25 | 0.41 | 0.053 | 0.456", "0.50 | 0.82 | 0.207 | 0.200", "0.75 | 1.22 | 0.455 | 0.050", "1.00 | 1.63 | 0.792 | 0.000", "1.42 | 2.32 | 1.544 | 0.135", "1.89 | 3.08 | 2.641 | 0.594", "2.37 | 3.86 | 4.046 | 1.395", "2.88 | 4.69 | 5.821 | 2.598"]}, "host_crystal": {"primitive_cell_Å": ["0.0000 3.0398 0.0000", "-1.3888 0.0000 5.6410", "6.1283 -1.5199 0.0022"], "supercell_matrix": [[-2, -2, -1], [-4, 1, 0], [1, -1, -2]], "nearest_image_Å": 12.6, "means_over_directions_in_r²SCAN": {"optical_permittivity": 3.78, "static_permittivity": 11.0, "mean_longitudinal_optical_phonon_meV": 80}, "masses_of_one_band_and_valley_in_HSE06": {"electron": {"density_of_states": 0.27, "harmonic_mean": 0.27}, "hole": {"density_of_states": 3.7, "harmonic_mean": 3.6}}}, "notes_on_the_results": {"notes_with_values_in_HSE06_unless_they_name_another_method": ["This Sn_Ga–Ti_Ga(+1) lies 0.02 eV above the lowest that was found at that charge. The level between the two charges' lowest states is at 3.13 eV from the valence band's edge.", "In the search for starts this pair at +2 lay above its separated parts at every Fermi level, so there it isn't bound, and would last only while they can't move.", "When the lowest Sn_Ga–Ti_Ga(+1) was given a hole, it relaxed to a state 0.07 eV above the lowest Sn_Ga–Ti_Ga(+2)."]}, "run_times": ["HSE06 relaxation and search for lower electronic states in our DFT code, 4 runs (170 atoms): 23 to 41 s each on one H100.", "HSE06 in our DFT code: both charges' relaxations, the points of both curves, and the searches for lower electronic states (170 atoms): 226 s on one H100.", "HSE06 relaxation of the perfect supercell, and band edges in the primitive cell, in our DFT code (170 atoms): 19 s on one H200.", "HSE06 electron–phonon couplings with the band edges in our DFT code (170 atoms): 183 s on one H100.", "DD-r²SCAN in our DFT code: both charges' relaxations, the points of both curves, and the searches for lower electronic states (170 atoms): 285 s on one H100.", "DD-r²SCAN relaxation of the perfect supercell, and band edges in the primitive cell, in our DFT code (170 atoms): 17 s on one H200.", "HISS in our DFT code: both charges' relaxations, the points of both curves, and the searches for lower electronic states (170 atoms): 286 s on one H100.", "HISS relaxation of the perfect supercell, and band edges in the primitive cell, in our DFT code (170 atoms): 51 s on one H200.", "r²SCAN in our DFT code: both charges' relaxations, the points of both curves, and the searches for lower electronic states (170 atoms): 1,320 s on 32 vCPUs (AMD EPYC 9755).", "r²SCAN relaxation of the perfect supercell, and band edges in the primitive cell, in our DFT code (170 atoms): 20 s on 32 vCPUs (AMD EPYC)."]}